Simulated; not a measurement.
{"formula": "InAl7N8", "space_group": "Cm", "property": "a dopant's or impurity's charge states, levels and formation energy", "of": {"defect": "interstitial Mo"}, "series": ["Guests between the atoms in InAl7N8 (Cm)", "Mo between the atoms in different crystals"], "results": {"r²SCAN": {"method": {"name": "r²SCAN supercell at one k-point, searched from several starting structures in PBEsol, with more supplied afterwards, corrected for its size, and set against HSE06's band edges, with the energies of the states that are stable or nearly so from a larger supercell of 128 atoms", "program": "VASP 6.6.1 for the supercells and the alignment of the band edges, and our DFT code for the host's permittivities, gap in HSE06 and competing phases, with our own scripts for the search, the relaxations and the size correction", "known_error": "As it's run here, against 10 measured levels of interstitials (all in Si or Ge), this method was 0.08 eV off on average, or 7% of the gap (18% at worst), where guessing mid-gap is 27% off. Any that it didn't find in the gap (2) count as at its edge. That passed our mark. As it's run here, against 33 measured levels of 4d and 5d metals on a site (21 in Si or Ge), this method was 0.18 eV off on average, or 14% of the gap (35% at worst), and mostly too high, where guessing mid-gap is 26% off. Any that it didn't find in the gap (5) count as at its edge. That passed our mark. The tests of the method as it's run here weren't blind: the calculation, and our rules for which values count, were refined after results on those cases had been seen, though nothing was fitted to them. Formation energies were checked only for 8 interstitial 3d metals in Si, and were 0.43 eV (16%) from measured ones on average, and mostly too low.", "formation_energies": "They are VASP's, all lowered by 0.09 eV, which is our DFT code's difference from it on single points at a charge of +2, each with its own elements. That is because VASP's PAW files here are lighter."}, "values": {"host_band_gap_in_HSE06_eV": 4.53, "stable_charges": null, "transition_levels": [{"charges": "+6/+5", "above_valence_band_eV": 0.05, "below_conduction_band_eV": 4.48}, {"charges": "+5/+4", "above_valence_band_eV": null, "below_conduction_band_eV": null}, {"charges": "+4/+3", "above_valence_band_eV": null, "below_conduction_band_eV": null}, {"charges": "+3/+2", "below_conduction_band_eV": 2.66}, {"charges": "+2/+1", "above_valence_band_eV": 2.75, "below_conduction_band_eV": 1.78}, {"charges": "+1/0", "above_valence_band_eV": 3.98, "below_conduction_band_eV": 0.55}], "formation_energy_with_fermi_level_at_valence_band_top_eV": {"+6": -0.2, "+5": -0.14, "+4": null, "+3": 1.65, "+2": 3.51, "+1": 6.26, "0": 10.24}, "formation_energy_with_fermi_level_in_mid_gap_eV": 8.04, "growth_for_these_energies": {"chemical_potentials_from_elements_at_0_K_eV": {"Mo": -1.11}, "in_equilibrium_with": ["the phases into which the crystal would decompose, in its place", "elemental In", "solid InN from the Materials Project", "solid Al₂Mo₃N₆ (structure from our own calculations)", "solid AlN from the Materials Project"]}, "unpaired_electrons": {"+6": 0, "+5": 1, "+4": 0, "+3": 3, "+2": 2, "+1": 1, "0": 0}}, "bader_charges": {"method": "Bader's partition of r²SCAN's density in our DFT code, on VASP's structures and spins, in units of e. They are usually much smaller than formal charges.", "by_the_cell's_charge": {"+6": {"guest": 2.43, "nearest_neighbours": [{"element": "N", "count": 4, "mean_charge": -1.9, "in_the_perfect_crystal": -2.32}]}, "+3": {"guest": 1.33, "nearest_neighbours": [{"element": "Al", "count": 3, "mean_charge": 2.49, "in_the_perfect_crystal": 2.5}, {"element": "N", "count": 6, "mean_charge": -2.21, "in_the_perfect_crystal": -2.38}]}, "+2": {"guest": 0.84, "nearest_neighbours": [{"element": "Al", "count": 3, "mean_charge": 2.48, "in_the_perfect_crystal": 2.5}, {"element": "N", "count": 6, "mean_charge": -2.24, "in_the_perfect_crystal": -2.38}]}, "+1": {"guest": 0.31, "nearest_neighbours": [{"element": "Al", "count": 5, "mean_charge": 2.48, "in_the_perfect_crystal": 2.5}, {"element": "N", "count": 6, "mean_charge": -2.27, "in_the_perfect_crystal": -2.38}]}, "0": {"guest": -0.22, "nearest_neighbours": [{"element": "Al", "count": 6, "mean_charge": 2.47, "in_the_perfect_crystal": 2.5}, {"element": "N", "count": 6, "mean_charge": -2.29, "in_the_perfect_crystal": -2.38}]}}}, "second_code": {"method": "Our DFT code repeated the stable states in r²SCAN as single points on VASP's structures and spins, with its own PAW files and its own energies of the elements. It then searched each for a lower electronic state, with the spin free and the atoms held. The structures, the band edges, any change in a larger supercell and any hydrogen-like estimate are taken from the first calculation, so those aren't checked.", "levels_above_valence_band": {"(+6/+5)": {"VASP_eV": 0.05, "dft_eV": 0.08, "difference_as_percent_of_the_gap": 0.6}, "(+3/+2)": {"difference_as_percent_of_the_gap": 0.6}, "(+2/+1)": {"VASP_eV": 2.75, "dft_eV": 2.77, "difference_as_percent_of_the_gap": 0.6}, "(+1/0)": {"VASP_eV": 3.98, "dft_eV": 3.99, "difference_as_percent_of_the_gap": 0.3}}, "formation_energy_from_the_elements_in_mid_gap": {"VASP_eV": 7.01, "dft_eV": 6.93, "difference_as_percent": -1.2}, "search_by_charge": {"+6": "It found no state more than 0.05 eV lower.", "+5": "It found no state more than 0.05 eV lower.", "+3": "It found no state more than 0.05 eV lower.", "+2": "It found no state more than 0.05 eV lower.", "+1": "It found no state more than 0.05 eV lower.", "0": "It found no state more than 0.05 eV lower."}}, "g0w0": {"method": "Our DFT code ran G₀W₀ from r²SCAN, without spin–orbit coupling, on the host's own cell, with a k-mesh of 3×3×3, and on the defect's closed shells, with the supercell's 64 sites and one k-point. A closed shell's quasiparticle gives the level with the atoms held, and our own code corrects that for the cell's size, taking its charge as a point. VASP's energy of the relaxation that follows is added where an electron leaves, and subtracted where one arrives. A level that takes several electrons at once is the mean of its steps. These levels weren't converged in the cell's size or checked against measurements, and a d or f level can depend strongly on the functional from which G₀W₀ starts.", "host's_gap_eV": 5.17, "levels": {"(+6/+5)": {"r²SCAN's_level_as_percent_of_HSE06's_gap": 1, "G₀W₀'s_level_above_its_valence_band_eV": 0.01, "as_percent_of_its_gap": 0, "steps": [{"from_charge": 6, "to_charge": 5, "G₀W₀'s_level_with_the_atoms_held_eV": 0.09, "r²SCAN's_relaxation_energy_eV": 0.48, "change_in_a_larger_supercell_eV": 0.39}]}, "(+1/0)": {"r²SCAN's_level_as_percent_of_HSE06's_gap": 88, "G₀W₀'s_level_above_its_valence_band_eV": 4.19, "as_percent_of_its_gap": 81, "steps": [{"from_charge": 0, "to_charge": 1, "G₀W₀'s_level_with_the_atoms_held_eV": 3.46, "r²SCAN's_relaxation_energy_eV": 0.63, "change_in_a_larger_supercell_eV": 0.1}]}}}}, "HSE06": {"method": {"name": "HSE06 supercell at one k-point, with the atoms relaxed from where r²SCAN left them after a search in PBEsol, and from the structures that were supplied afterwards, and corrected for its size, with r²SCAN's changes of energy in a larger supercell of 128 atoms", "program": "Our DFT code, after the semilocal runs in VASP 6.6.1, with our own scripts for the search, the relaxations and the size correction", "known_error": "As it's run here, against 9 measured levels of interstitials (all in Si or Ge), this method was 0.13 eV off on average, or 12% of the gap (28% at worst), where guessing mid-gap is 26% off. Any that it didn't find in the gap (2) count as at its edge. That missed our pass mark, since it lacked over a fifth of the levels. It gave no value for 1 more. As it's run here, against 33 measured levels of 4d and 5d metals on a site (21 in Si or Ge), this method was 0.12 eV off on average, or 10% of the gap (32% at worst), and mostly too high, where guessing mid-gap is 26% off. Any that it didn't find in the gap (6) count as at its edge. That passed our mark. The tests of the method as it's run here weren't blind: the calculation, and our rules for which values count, were refined after results on those cases had been seen, though nothing was fitted to them."}, "values": {"host_band_gap_eV": 4.54, "stable_charges": null, "transition_levels": [{"charges": "+5/+3", "above_valence_band_eV": null, "below_conduction_band_eV": null}, {"charges": "+3/+2", "above_valence_band_eV": 1.75, "below_conduction_band_eV": 2.79}, {"charges": "+2/+1", "above_valence_band_eV": 2.67}, {"charges": "+1/0", "above_valence_band_eV": 3.93, "below_conduction_band_eV": 0.61}], "capture_of_a_carrier": {"charge_before": 1, "captures": "hole", "zero_phonon_line_eV": 2.67, "relaxation_energy_eV": 0.63, "mean_phonon_energy_meV": 82, "huang_rhys_factor": 7.7, "classical_barrier_to_nonradiative_capture_eV": 1.65, "emission_peak_if_radiative_eV": 2.04, "emission_width_at_300_K_eV": 0.56}}}, "DD-RSH-CAM": {"method": {"name": "DD-RSH-CAM supercell at one k-point, with the atoms relaxed from where r²SCAN left them after a search in PBEsol, and from the structures that were supplied afterwards, and corrected for its size, with r²SCAN's changes of energy in a larger supercell of 128 atoms", "program": "Our DFT code, after the semilocal runs in VASP 6.6.1, with our own scripts for the search, the relaxations and the size correction", "known_error": "As it's run here, against 9 measured levels of interstitials (all in Si or Ge), this method was 0.23 eV off on average, or 20% of the gap (54% at worst), and mostly too high, where guessing mid-gap is 26% off. Any that it didn't find in the gap (2) count as at its edge. That missed our pass mark, since it lacked over a fifth of the levels. It gave no value for 1 more. As it's run here, against 31 measured levels of 4d and 5d metals on a site (21 in Si or Ge), this method was 0.17 eV off on average, or 13% of the gap (32% at worst), and mostly too high, where guessing mid-gap is 25% off. Any that it didn't find in the gap (6) count as at its edge. That passed our mark. It gave no value for 2 more. The tests of the method as it's run here weren't blind: the calculation, and our rules for which values count, were refined after results on those cases had been seen, though nothing was fitted to them."}, "values": {"host_band_gap_eV": 5.22, "stable_charges": null, "transition_levels": [{"charges": "+6/+5", "above_valence_band_eV": 0.03, "below_conduction_band_eV": 5.19}, {"charges": "+5/+3", "above_valence_band_eV": null, "below_conduction_band_eV": null}, {"charges": "+3/+2", "above_valence_band_eV": 2.33, "below_conduction_band_eV": 2.88}, {"charges": "+2/+1", "above_valence_band_eV": 3.24, "below_conduction_band_eV": 1.98}, {"charges": "+1/0", "above_valence_band_eV": 4.55, "below_conduction_band_eV": 0.67}], "capture_of_a_carrier": {"charge_before": 3, "captures": "electron", "zero_phonon_line_eV": 2.88, "relaxation_energy_eV": 0.69, "mean_phonon_energy_meV": 83, "huang_rhys_factor": 8.3, "classical_barrier_to_nonradiative_capture_eV": 1.75, "emission_peak_if_radiative_eV": 2.2, "emission_width_at_300_K_eV": 0.59}}}}, "formation_energy_from_the_elements_in_mid_gap": {"about": "The guest comes from its element at 0 K, and any atom that it replaces returns to its own, so no compound limits their chemical potentials. The Fermi level is in the middle of HSE06's gap, and each method has its own lowest charge there. The elements have r²SCAN's structures and magnetic orders in each method, but for weak moments and moves worth under 0.05 eV, and any change that r²SCAN found in a larger supercell is added in each. Unless it's noted otherwise, the r²SCAN and rev-vdW-DF2 values are VASP's, shifted by our DFT code's difference from it on single points in r²SCAN. The HSE06 value comes from the same code and supercells as its levels, with no dispersion forces. The rev-vdW-DF2 value comes from single points in VASP on r²SCAN's structures and spins, at each charge within 0.5 eV of the lowest in r²SCAN. HSE06's and rev-vdW-DF2's formation energies haven't been checked against measurements.", "r²SCAN": {"program": "VASP, shifted towards our DFT code", "charge": 2, "energy_eV": 6.93}, "HSE06": {"no_value": "It isn't settled in this method."}, "rev-vdW-DF2": {"program": "VASP, shifted towards our DFT code", "charge": 2, "energy_eV": 7.27}, "agreement": {"on_the_sign": "they agree", "spread_eV": 0.34, "spread_as_percent_of_the_mean_size": 5}}, "explaining_quantities": {"about": "These are for the first supercell, and the charges that came out stable, except those whose energy is only an estimate. Each functional relaxes from the last one's structure, and stops once it's predicted to gain under 8 meV more (16 in r²SCAN, after its first step), so distances may be a few hundredths of an Å off its own minimum, or still the last one's. One k-point can split bonds that should be equal, by as much as 6% for a soft centre in a narrow gap, and so a splitting of that size doesn't show a real distortion. A guest's move off its site may be false too. Orbitals are Kohn–Sham ones at the supercell's one k-point, which misses the band edges, and count from that functional's own valence-band top with no correction for the cell's charge, so they aren't transition levels. The nearest atoms needn't all be bonded.", "host_band_edges_on_r²SCAN's_structure_with_the_mean_potentials_aligned": {"r²SCAN": {"valence_band_top_eV": 0.0, "conduction_band_bottom_eV": 3.81}, "HSE06": {"valence_band_top_eV": -0.63, "conduction_band_bottom_eV": 3.9}}, "host_static_permittivity_in_r²SCAN_principal_values": [8.3, 8.3, 9.5], "r²SCAN": {"moments_and_shares": "within VASP's atomic spheres", "by_charge": {"+6": {"is_settled": false, "nearest_atoms_Å": {"N": [1.88, 1.88, 2.06]}, "largest_move_of_a_host_atom_Å": 3.94, "the_cell's_moment_μB": 0, "highest_filled_orbital": {"eV": -0.15, "percent_on_the_guest": 1}, "lowest_empty_orbital": {"eV": 1.44, "percent_on_the_guest": 72}}, "+3": {"is_settled": false, "nearest_atoms_Å": {"N": [2.09, 2.19, 2.19, 2.19, 2.19, 2.35], "Al": [2.39, 2.39, 2.47]}, "largest_move_of_a_host_atom_Å": 0.94, "the_cell's_moment_μB": 3, "moment_on_the_guest_μB": 2.17, "highest_filled_orbital": {"eV": 1.16, "percent_on_the_guest": 70}, "lowest_empty_orbital": {"eV": 2.45, "percent_on_the_guest": 79}}, "+2": {"is_settled": false, "nearest_atoms_Å": {"N": [2.11, 2.23, 2.23, 2.26, 2.25, 2.37], "Al": [2.39, 2.39, 2.39, 2.63, 2.63]}, "largest_move_of_a_host_atom_Å": 0.9, "the_cell's_moment_μB": 2, "moment_on_the_guest_μB": 1.46, "highest_filled_orbital": {"eV": 2.03, "percent_on_the_guest": 78}, "lowest_empty_orbital": {"eV": 2.99, "percent_on_the_guest": 78}}, "+1": {"is_settled": false, "nearest_atoms_Å": {"N": [2.23, 2.26, 2.26, 2.29, 2.29, 2.37], "Al": [2.34, 2.34, 2.41, 2.57, 2.57, 2.73]}, "largest_move_of_a_host_atom_Å": 0.86, "the_cell's_moment_μB": 1, "moment_on_the_guest_μB": 0.74, "highest_filled_orbital": {"eV": 2.47, "percent_on_the_guest": 76}, "lowest_empty_orbital": {"eV": 3.75, "percent_on_the_guest": 76}}, "0": {"is_settled": false, "nearest_atoms_Å": {"N": [2.28, 2.28, 2.32, 2.32, 2.36, 2.38], "Al": [2.33, 2.33, 2.37, 2.52, 2.52, 2.64]}, "largest_move_of_a_host_atom_Å": 0.79, "the_cell's_moment_μB": 0, "highest_filled_orbital": {"eV": 3.17, "percent_on_the_guest": 76}, "lowest_empty_orbital": {"eV": 4.54, "percent_on_the_guest": 3}}}}, "HSE06": {"moments_and_shares": "Hirshfeld's and Voronoi's, in our DFT code", "by_charge": {"+3": {"is_settled": false, "nearest_atoms_Å": {"N": [2.08, 2.17, 2.17, 2.17, 2.17, 2.33], "Al": [2.39, 2.4, 2.5]}, "largest_move_of_a_host_atom_Å": 0.95, "the_cell's_moment_μB": 3, "moment_on_the_guest_μB": 2.0, "highest_filled_orbital": {"eV": 1.11, "percent_on_the_guest": 52}, "lowest_empty_orbital": {"eV": 3.49, "percent_on_the_guest": 53}}, "+2": {"is_settled": false, "nearest_atoms_Å": {"N": [2.1, 2.22, 2.22, 2.24, 2.24, 2.35], "Al": [2.38, 2.38, 2.39]}, "largest_move_of_a_host_atom_Å": 0.89, "the_cell's_moment_μB": 2, "moment_on_the_guest_μB": 1.34, "highest_filled_orbital": {"eV": 2.08, "percent_on_the_guest": 54}, "lowest_empty_orbital": {"eV": 4.04, "percent_on_the_guest": 51}}, "+1": {"is_settled": false, "nearest_atoms_Å": {"N": [2.23, 2.26, 2.26, 2.27, 2.27, 2.34], "Al": [2.32, 2.32, 2.39, 2.6, 2.6, 2.75]}, "largest_move_of_a_host_atom_Å": 0.85, "the_cell's_moment_μB": 1, "moment_on_the_guest_μB": 0.68, "highest_filled_orbital": {"eV": 2.56, "percent_on_the_guest": 53}, "lowest_empty_orbital": {"eV": 4.77, "percent_on_the_guest": 48}}, "0": {"is_settled": false, "nearest_atoms_Å": {"N": [2.29, 2.29, 2.31, 2.31, 2.36, 2.36], "Al": [2.32, 2.32, 2.35, 2.53, 2.53, 2.66]}, "largest_move_of_a_host_atom_Å": 0.77, "the_cell's_moment_μB": 0, "highest_filled_orbital": {"eV": 3.29, "percent_on_the_guest": 53}, "lowest_empty_orbital": {"eV": 5.32, "percent_on_the_guest": 1}}}}, "DD-RSH-CAM": {"moments_and_shares": "Hirshfeld's and Voronoi's, in our DFT code", "by_charge": {"+6": {"is_settled": false, "nearest_atoms_Å": {"N": [1.82, 1.84, 1.95]}, "largest_move_of_a_host_atom_Å": 3.97, "the_cell's_moment_μB": 0, "highest_filled_orbital": {"eV": -0.15, "percent_on_the_guest": 0}, "lowest_empty_orbital": {"eV": 3.41, "percent_on_the_guest": 54}}, "+3": {"is_settled": false, "nearest_atoms_Å": {"N": [2.08, 2.17, 2.17, 2.17, 2.17, 2.33], "Al": [2.39, 2.39, 2.5]}, "largest_move_of_a_host_atom_Å": 0.96, "the_cell's_moment_μB": 3, "moment_on_the_guest_μB": 2.07, "highest_filled_orbital": {"eV": 0.89, "percent_on_the_guest": 49}, "lowest_empty_orbital": {"eV": 4.55, "percent_on_the_guest": 50}}, "+2": {"is_settled": false, "nearest_atoms_Å": {"N": [2.1, 2.22, 2.22, 2.24, 2.24, 2.35], "Al": [2.37, 2.37, 2.39]}, "largest_move_of_a_host_atom_Å": 0.9, "the_cell's_moment_μB": 2, "moment_on_the_guest_μB": 1.38, "highest_filled_orbital": {"eV": 2.14, "percent_on_the_guest": 55}, "lowest_empty_orbital": {"eV": 5.08, "percent_on_the_guest": 49}}, "+1": {"is_settled": false, "nearest_atoms_Å": {"N": [2.23, 2.26, 2.26, 2.28, 2.28, 2.35], "Al": [2.32, 2.32, 2.4, 2.59, 2.59, 2.74]}, "largest_move_of_a_host_atom_Å": 0.87, "the_cell's_moment_μB": 1, "moment_on_the_guest_μB": 0.71, "highest_filled_orbital": {"eV": 2.6, "percent_on_the_guest": 53}, "lowest_empty_orbital": {"eV": 5.79, "percent_on_the_guest": 40}}, "0": {"is_settled": false, "nearest_atoms_Å": {"N": [2.29, 2.29, 2.31, 2.31, 2.36, 2.36], "Al": [2.32, 2.32, 2.36, 2.53, 2.53, 2.66]}, "largest_move_of_a_host_atom_Å": 0.79, "the_cell's_moment_μB": 0, "highest_filled_orbital": {"eV": 3.42, "percent_on_the_guest": 54}, "lowest_empty_orbital": {"eV": 6.1, "percent_on_the_guest": 1}}}}}, "structure": {"host": {"relaxed_in": "r²SCAN", "relaxed_by": "our DFT code", "cell": {"a": 10.17, "b": 6.315, "c": 7.464, "beta": 132.77}, "sites": [["In", "2a", 0, 0, 0], ["Al", "2a", 0.0872, 0, 0.6678], ["Al", "2a", 0.5008, 0, 0.0076], ["Al", "2a", 0.5767, 0, 0.6676], ["Al", "4b", 0.2497, 0.2528, 0.5039], ["Al", "4b", 0.3373, 0.2498, 0.1753], ["N", "2a", 0.2086, 0, 0.0022], ["N", "2a", 0.277, 0, 0.6695], ["N", "2a", 0.6919, 0, 0.0059], ["N", "2a", 0.7506, 0, 0.6437], ["N", "4b", 0.0273, 0.2674, 0.1858], ["N", "4b", 0.439, 0.2528, 0.5054]], "starting_structure": "an ordered model of a disordered alloy, made by putting other elements into a structure from the Materials Project or the Crystallography Open Database and relaxing it with the learned potential PET-OMat"}, "defect_in_r²SCAN": {"supercell_vectors_Å": [[-5.07, 6.315, 5.478], [5.07, 6.315, -5.478], [-5.1, 6.315, -5.481]], "the_16_nearest_atoms_from_the_guest_by_charge_Å": {"+6, not settled": [["N", -0.1, 0.01, -1.86], ["N", -0.07, -1.61, 0.96], ["N", 0.11, 1.62, 0.96], ["N", -2.05, -0.17, -0.09], ["N", 2.4, -0.02, -0.02], ["Al", -2.09, -1.7, 0.99], ["Al", -2.19, -0.01, -1.93], ["Al", 0.4, -1.66, -2.74], ["Al", 0.4, 1.66, -2.78], ["Al", 0.37, -3.25, 0.01], ["Al", 2.68, 1.64, 0.9], ["Al", 0.42, -1.6, 2.83], ["Al", 0.52, 3.25, -0.15], ["Al", 0.57, 1.5, 2.9], ["Al", 2.76, -1.67, 1.06], ["Al", 2.78, 0.01, -1.96]], "+5, not settled": [["N", -0.12, -1.59, 1.0], ["N", -0.18, 0.07, -1.88], ["N", 0.19, 1.71, 1.0], ["N", -2.11, -0.15, -0.08], ["N", 2.4, 0.03, 0.0], ["Al", -2.11, -1.65, 1.0], ["Al", -2.2, 0.03, -1.92], ["Al", 0.37, -1.58, -2.71], ["Al", 2.56, 1.7, 0.92], ["Al", 0.35, -3.2, 0.03], ["Al", 0.37, 1.7, -2.76], ["Al", 0.4, -1.55, 2.84], ["Al", 0.52, 3.28, -0.12], ["Al", 0.57, 1.56, 2.91], ["Al", 2.75, -1.62, 1.06], ["Al", 2.76, 0.06, -1.94]], "+3, not settled": [["N", 1.44, 0.0, -1.52], ["N", -1.51, -1.48, -0.56], ["N", -1.51, 1.48, -0.56], ["N", 1.08, 1.55, 1.12], ["N", 1.08, -1.55, 1.12], ["N", -1.45, 0.0, 1.85], ["Al", -0.98, 1.76, 1.28], ["Al", -0.98, -1.76, 1.28], ["Al", -1.75, 0.0, -1.75], ["Al", 1.94, 1.67, -0.68], ["Al", 1.94, -1.67, -0.68], ["Al", 1.86, 0.0, 2.12], ["In", -0.79, 3.15, -1.62], ["In", -0.79, -3.16, -1.62], ["N", 1.31, 3.15, -1.59], ["N", 1.31, -3.15, -1.59]], "+2, not settled": [["N", 1.5, 0.0, -1.48], ["N", -1.56, -1.53, -0.49], ["N", -1.56, 1.53, -0.49], ["N", 1.09, -1.58, 1.18], ["N", 1.09, 1.58, 1.18], ["N", -1.45, 0.0, 1.88], ["Al", -1.71, 0.0, -1.67], ["Al", -0.94, -1.77, 1.3], ["Al", -0.94, 1.77, 1.3], ["Al", 1.93, -1.67, -0.62], ["Al", 1.93, 1.67, -0.62], ["Al", 1.82, 0.0, 2.13], ["In", -0.78, 3.15, -1.57], ["In", -0.78, -3.15, -1.57], ["N", 1.32, 3.15, -1.54], ["N", 1.32, -3.15, -1.54]], "+1, not settled": [["N", 1.56, 0.0, -1.6], ["N", 1.09, -1.61, 1.15], ["N", 1.09, 1.61, 1.15], ["N", -1.6, -1.54, -0.56], ["N", -1.6, 1.54, -0.56], ["Al", -0.95, -1.75, 1.23], ["Al", -0.95, 1.75, 1.23], ["N", -1.49, 0.0, 1.84], ["Al", -1.7, 0.0, -1.7], ["Al", 1.86, -1.64, -0.7], ["Al", 1.86, 1.64, -0.7], ["Al", 1.79, 0.0, 2.06], ["In", -0.8, 3.13, -1.63], ["In", -0.8, -3.13, -1.63], ["N", 1.3, 3.16, -1.61], ["N", 1.3, -3.16, -1.61]], "0, not settled": [["N", 1.05, -1.66, 1.16], ["N", 1.05, 1.66, 1.16], ["N", -1.64, -1.55, -0.55], ["N", -1.64, 1.55, -0.55], ["Al", -0.94, -1.75, 1.22], ["Al", -0.94, 1.75, 1.22], ["N", 1.63, 0.0, -1.71], ["Al", -1.65, 0.0, -1.71], ["N", -1.52, 0.0, 1.83], ["Al", 1.82, -1.59, -0.71], ["Al", 1.82, 1.59, -0.71], ["Al", 1.75, 0.0, 1.98], ["In", -0.81, 3.11, -1.63], ["In", -0.81, -3.11, -1.63], ["N", 1.29, 3.15, -1.63], ["N", 1.29, -3.15, -1.63]]}}}, "notes": {"on all the methods": ["Charges from +6 to 0 were calculated, in a supercell of 64 atoms whose images lie 9.8 Å apart. There, at one mean-value k-point, away from Γ, VASP relaxed 189 defect structures with PBEsol, and then, with r²SCAN, the best at each charge that the defect held. A relaxation stops, often at its first step in the second functional, once it is predicted to gain under 4 meV more in the first or 8 meV in the second (16 after its first step), and that gain is counted. One that runs out of steps may have up to 50 meV left. The size correction (after Kumagai and Oba) uses a static permittivity of 8.3 to 9.5 by axis. Of the structures in PBEsol, 72 began from random places, at charges of +5, +4, +3, +2, +1 and 0. Where PBEsol left other forms near the best there, the lowest few were relaxed in r²SCAN too. Last, nine in PBEsol began from the best structure of a nearby charge, which led to a lower state at a charge of 0. That stage, with its finds carried to nearby charges, lowered the first supercell's own state by 0.22 eV at 0. Since the first supercell's size can decide between close structures, two more of them, at a charge of +5, were relaxed in r²SCAN in a larger one too. No clearly lower state came of that. After all that, two more structures were supplied, since other runs of ours suggested a lower state or a further stable charge. At +6 and +5 there were two that we had reached by relaxations, at this charge or others, from a structure that our searches by DFT had found for another guest in this crystal. Each was relaxed in r²SCAN in the first supercell and, if it was sound there, in the larger one, which decides. Each form that we had reached so was also tried in PBEsol at any nearby charge where it seemed promising, and only the best were supplied.", "But for what was supplied, only its likeliest places and some random ones were calculated, so a lower one may have been missed.", "A guest that takes a host atom's site, and leaves that atom between the others, can count as this defect too, but the search often misses such forms. The values aren't compared with those of the two as separate defects, which may cost less.", "Only the nearest neighbours are listed, so longer bonds may be left out.", "Every value leaves out spin–orbit coupling, which in r²SCAN hardly changes the host's gap.", "The host was relaxed with its symmetry kept. On a coarser k-mesh that both codes took, VASP's gap with the supercell's PAW files differs from our DFT code's in HSE06 by −0.011 eV (−0.2%), and in DD-RSH-CAM by −0.041 eV (−0.8%). The conduction-band bottom is set by our DFT code's gap, so depths below it from VASP's cells would change by as much against VASP's own.", "DD-RSH-CAM's share of exact exchange comes from the electronic permittivity in r²SCAN, and wasn't made self-consistent. Fitted to the screening in the random-phase approximation on r²SCAN's bands, its inverse range is 1.43 Å⁻¹.", "The search can still miss a lower structure. In 91 settled defects of a random sample, twelve further random starting structures at each charge that they held lowered the least energy at some Fermi level by over 0.1 eV in 11, in r²SCAN's first supercell. The median of those falls was 0.4 eV (17% of the gap), and the largest 1.9 eV. Counting unstable charges too, 27 of 424 states fell by over 0.1 eV. This record's values include no such further random structures.", "At a charge of 0, the search's last stage replaced its earlier state, for a gain of under 0.5 eV. That earlier state could still be the lower in a larger supercell or a hybrid.", "To scale any error here, 0.1 eV is 2.2% of this crystal's gap in HSE06. The tests and other runs of ours that the methods' notes cite mostly used earlier builds of the programs."], "on r²SCAN": ["Aligned by the mean electrostatic potential, HSE06's valence-band top lies 0.63 eV below r²SCAN's, and its conduction-band bottom 0.09 eV above r²SCAN's, whose gap is 3.81 eV with the supercell's settings. Unless it is said below, a deep level stays put while those edges move, so its depth changes by that edge's shift.", "With r²SCAN, VASP also relaxed the states that are stable or nearly so in a larger supercell, of 128 atoms whose images lie 12.0 Å apart, and corrected them likewise. That changed their energies by −0.87 eV at +6, −0.48 eV at +5, −0.23 eV at +4, −0.06 eV at +3, +0.03 eV at +2, +0.09 eV at +1 and +0.19 eV at 0. The results include those changes, while the structures and the relaxation that follows a capture are the first cell's. Any other charge takes the change of the nearest one that was repeated. Counting from the valence-band top, the first cell alone gave (+5/+3) at 0.68 eV; (+3/+2) at 1.78 eV; (+2/+1) at 2.69 eV; (+1/0) at 3.88 eV. Not all of that is settled. A still larger cell might move (+6/+5), (+5/+3) and (+1/0) by up to as much again, either way.", "At a charge of +1, with one unpaired electron and 85% of the atoms' spin on one Mo, it has 6 N at 2.23 to 2.37 Å and 5 Al at 2.34 to 2.57 Å, and one Al atom has moved 0.9 Å away from it.", "These energies put the crystal 45 meV per atom above its competing phases of other formulas, so it is taken as level with them, which narrows the chemical potentials' range or fixes them. From its element at 0 K, whatever else that would form, it costs 1.12 eV less.", "Of that relaxation, 0.24 eV is the correction for the cell's size, mostly for the ions' polarisation beyond it. The motion and its forces are only those within the cell. By the forces that set off that motion, the phonons' mean energy is 80 meV, and so the Huang–Rhys factor is 7.4. That makes the band 0.51 eV wide at half its height in the cold, and 0.54 eV at 300 K. The two states' parabolas cross 1.8 eV up, which is the classical barrier to capture without light. Any error in HSE06's gap passes into these energies. Stiff modes rule the phonons' mean energy, so the Huang–Rhys factor is a lower bound. This isn't the light of a transition within Mo's own d or f shells, which wasn't calculated. In our tests of an earlier version of this method in GaN, emission peaks were 0.15 to 0.9 eV too low, or 4 to 26% of its gap.", "Where Mo has a partly filled d or f shell, its levels are less sure, since r²SCAN misplaces such a shell. No run was made at a negative charge, since the search stops where PBEsol shows no level of the defect's own for more electrons, so such a state isn't ruled out. That near the valence-band top, and at so high a charge, (+6/+5) may not lie in the gap at all, given the error of the correction for the cell's size. At a charge of +6 the correction for the cell's size is 9.1 eV. It takes the charge as a point, and hasn't been tested here at so high a charge, so what rests on that state is less sure than usual.", "The closed shell at a charge of +4 came out unstable beside a stable open one, from whose structure it may not have been started. So a lower form or spin of it may have been missed, and its energy and levels aren't settled.", "These numbers aren't settled, and are only for information. The charges that came out stable are +6, +5, +3, +2, +1 and 0. With the Fermi level at the valence-band top, the formation energy came out at 0.93 eV at a charge of +4. Counted from the valence-band top, the runs put the level (+5/+3) at 0.90 eV.", "With the Fermi level less than 0.03 eV above the valence-band top its energy is below zero, so it would form until it had pushed the Fermi level back.", "The size correction reaches 9.1 eV in the first supercell, so the energy at a charge of +6, +5, +4, +3 and +2 is less sure. The level (+6/+5) lies inside r²SCAN's own valence band, and would leave the gap if it moved with that edge to HSE06's. Its structure at a charge of +4 and 0 isn't described here, and may differ by bonds that are broken or made. HSE06 often makes so wide a gap too narrow, by a few tenths of an eV or, in the widest, by over 2 eV, so levels may lie further from one edge or both than is given, and one just inside the true gap may be missed. The edges' error also passes into the formation energies of charged states, and of those with a shallow or localised carrier.", "The chemical potentials rest on energies at 0 K in r²SCAN, by our DFT code, of the elements, the host and any competing phases, each relaxed within its symmetry and searched for lower magnetic states in small cells. Those phases were picked from lists of known and predicted crystals by earlier calculations and learned potentials' estimates, so one may have been missed. Unmeasured cells that seem to be only the host with a little of the guest weren't counted.", "The potentials depend on a compound of which our lists have no measured structure. If it isn't really so stable, the defect would usually cost less.", "At a charge of +6 and +5 it has in effect taken one In's site in the first supercell, so the atom without a site is the host's."], "on HSE06": ["Our DFT code then relaxed the perfect cell and eleven of the defect's structures in HSE06, on the same lattice. The perfect cell's atoms moved by up to 0.01 Å, which gained 0.01 eV, and the defect's structures were given the same moves beforehand. The valence-band top and the gap of 4.54 eV are HSE06's by our DFT code for the crystal's own cell, whose atoms were relaxed likewise, but on a k-mesh and with its symmetry kept. That widened the gap by 0.01 eV.", "The study in r²SCAN has these doubts. The closed shell at a charge of +4 came out unstable beside a stable open one, from whose structure it may not have been started. So a lower form or spin of it may have been missed, and its energy and levels aren't settled. The hybrid started only from what was supplied, and from that study's structures, so a level beside a charge of +4 isn't settled here either.", "At each structure's end our DFT code searched for a lower electronic state, with the net spin free. The atoms were held in that search, so it can miss a state that is lower only once they have moved. For the states that count it found none more than 0.03 eV lower.", "Last, this hybrid relaxed the defect straight from each supplied structure. At +6 and +5 that gave the state that counts, whose gain on relaxing is from there.", "With r²SCAN, VASP also relaxed the states that are stable or nearly so in a larger supercell, of 128 atoms whose images lie 12.0 Å apart, and corrected them likewise. That changed their energies by −0.87 eV at +6, −0.48 eV at +5, −0.23 eV at +4, −0.06 eV at +3, +0.03 eV at +2, +0.09 eV at +1 and +0.19 eV at 0. HSE06 wasn't run in that cell, and its energies at those charges are given the same changes. A still larger cell might move a level by up to as much again, either way. Any other charge takes the change of the nearest one that was repeated.", "As the Fermi level rises through the gap, the defect's charge seems to go from +5 to +3, then +2, then +1, then 0. (+5/+3) isn't settled, and came out 0.70 eV above the valence-band top and 3.84 eV below the conduction-band bottom. No negative state was found to be stable in the gap.", "Not all of that study's levels are settled.", "At a charge of +3, with three unpaired electrons and 67% of the atoms' spin on one Mo, it has 6 N at 2.08 to 2.33 Å and 3 Al at 2.39 to 2.50 Å, and one Al atom has moved 0.9 Å away from it. At a charge of +2, with two unpaired electrons and 67% of the atoms' spin on one Mo, it has 6 N at 2.10 to 2.35 Å and 3 Al at 2.38 Å, and one Al atom has moved 0.9 Å away from it.", "The defect's own relaxation in HSE06 gained 0.02 eV at +6, 0.01 eV at +5, 0.03 eV at +4, 0.03 eV at +3, 0.01 eV at +2, 0.01 eV at +1 and 0.01 eV at 0.", "At a charge of +1 the defect can capture a hole from the valence-band top, which frees 2.67 eV. The atoms then move, by 1.2 amu^½ Å in mass-weighted distance, and give 0.63 eV to phonons, so the emission peaks at 2.04 eV. Of that relaxation, 0.23 eV is the correction for the cell's size, mostly for the ions' polarisation beyond it. The motion and its forces are only those within the cell. By the forces that set off that motion, the phonons' mean energy is 82 meV, and so the Huang–Rhys factor is 7.7. That makes the band 0.54 eV wide at half its height in the cold, and 0.56 eV at 300 K. The two states' parabolas cross 1.6 eV up, which is the classical barrier to capture without light. Any error in HSE06's gap passes into these energies. Stiff modes rule the phonons' mean energy, so the Huang–Rhys factor is a lower bound. This isn't the light of a transition within Mo's own d or f shells, which wasn't calculated. This hybrid's light, as it's calculated here, wasn't checked against measurement.", "Where Mo has a partly filled d or f shell, its levels are less sure, since its starting structures and spins come mostly from semilocal functionals, and a hybrid too can misplace such a shell. No run was made at a negative charge, since the search stops where PBEsol shows no level of the defect's own for more electrons, so such a state isn't ruled out. At a charge of +5 the correction for the cell's size is 4.9 eV. It takes the charge as a point, and hasn't been tested here at so high a charge, so what rests on that state is less sure than usual.", "HSE06 often makes so wide a gap too narrow, by a few tenths of an eV or, in the widest, by over 2 eV, so levels may lie further from one edge or both than is given, and one just inside the true gap may be missed.", "At a charge of +5 it has in effect taken one In's site in the first supercell, so the atom without a site is the host's."], "on DD-RSH-CAM": ["Our DFT code then relaxed the perfect cell and eleven of the defect's structures in DD-RSH-CAM, on the same lattice. The perfect cell's atoms moved by up to 0.01 Å, which gained 0.01 eV, and the defect's structures were given the same moves beforehand. The valence-band top and the gap of 5.22 eV are DD-RSH-CAM's by our DFT code for the crystal's own cell, whose atoms were relaxed likewise, but on a k-mesh and with its symmetry kept. That widened the gap by 0.01 eV. DD-RSH-CAM's share of exact exchange falls from 100% at short range to 22% at long range, which is the inverse of the crystal's electronic permittivity, and is half way between at 0.3 Å.", "The study in r²SCAN has these doubts. The closed shell at a charge of +4 came out unstable beside a stable open one, from whose structure it may not have been started. So a lower form or spin of it may have been missed, and its energy and levels aren't settled. The hybrid started only from what was supplied, and from that study's structures, so a level beside a charge of +4 isn't settled here either.", "At each structure's end our DFT code searched for a lower electronic state, with the net spin free. The atoms were held in that search, so it can miss a state that is lower only once they have moved. For the states that count it found none more than 0.03 eV lower.", "Last, this hybrid relaxed the defect straight from each supplied structure. At +6 and +5 that gave the state that counts, whose gain on relaxing is from there.", "With r²SCAN, VASP also relaxed the states that are stable or nearly so in a larger supercell, of 128 atoms whose images lie 12.0 Å apart, and corrected them likewise. That changed their energies by −0.87 eV at +6, −0.48 eV at +5, −0.23 eV at +4, −0.06 eV at +3, +0.03 eV at +2, +0.09 eV at +1 and +0.19 eV at 0. DD-RSH-CAM wasn't run in that cell, and its energies at those charges are given the same changes. A still larger cell might move a level by up to as much again, either way. Any other charge takes the change of the nearest one that was repeated.", "As the Fermi level rises through the gap, the defect's charge seems to go from +6 to +5, then +3, then +2, then +1, then 0. (+6/+5) lies 0.03 eV above the valence-band top and 5.19 eV below the conduction-band bottom. (+5/+3) isn't settled, and came out 1.11 eV above the valence-band top and 4.10 eV below the conduction-band bottom. No negative state was found to be stable in the gap.", "Not all of that study's levels are settled.", "At a charge of +3, with three unpaired electrons and 69% of the atoms' spin on one Mo, it has 6 N at 2.08 to 2.33 Å and 3 Al at 2.39 to 2.50 Å, and one Al atom has moved 1.0 Å away from it. At a charge of +2, with two unpaired electrons and 69% of the atoms' spin on one Mo, it has 6 N at 2.10 to 2.35 Å and 3 Al at 2.38 Å, and one Al atom has moved 0.9 Å away from it.", "The defect's own relaxation in DD-RSH-CAM gained 0.09 eV at +6, 0.04 eV at +5, 0.05 eV at +4, 0.04 eV at +3, 0.01 eV at +2, 0.01 eV at +1 and 0.02 eV at 0.", "At a charge of +3 the defect can capture an electron from the conduction-band bottom, which frees 2.88 eV. The atoms then move, by 1.1 amu^½ Å in mass-weighted distance, and give 0.69 eV to phonons, so the emission peaks at 2.20 eV. Of that relaxation, 0.24 eV is the correction for the cell's size, mostly for the ions' polarisation beyond it. The motion and its forces are only those within the cell. By the forces that set off that motion, the phonons' mean energy is 83 meV, and so the Huang–Rhys factor is 8.3. That makes the band 0.56 eV wide at half its height in the cold, and 0.59 eV at 300 K. The two states' parabolas cross 1.8 eV up, which is the classical barrier to capture without light. Any error in DD-RSH-CAM's gap passes into these energies. Stiff modes rule the phonons' mean energy, so the Huang–Rhys factor is a lower bound. This isn't the light of a transition within Mo's own d or f shells, which wasn't calculated. This hybrid's light, as it's calculated here, wasn't checked against measurement.", "Where Mo has a partly filled d or f shell, its levels are less sure, since its starting structures and spins come mostly from semilocal functionals, and a hybrid too can misplace such a shell. No run was made at a negative charge, since the search stops where PBEsol shows no level of the defect's own for more electrons, so such a state isn't ruled out. That near the valence-band top, and at so high a charge, (+6/+5) may not lie in the gap at all, given the error of the correction for the cell's size. At a charge of +6 the correction for the cell's size is 7.3 eV. It takes the charge as a point, and hasn't been tested here at so high a charge, so what rests on that state is less sure than usual.", "At a charge of +6 and +5 it has in effect taken one In's site in the first supercell, so the atom without a site is the host's."]}, "run_times": ["HSE06 single point, with a search for lower states, in our DFT code, 2 runs (64 to 65 atoms): 89 to 385 s each on 8 vCPUs (AMD EPYC, Intel Xeon).", "HSE06 relaxation, with a search for lower states, in our DFT code, 10 runs (64 to 65 atoms): 68 to 1,542 s each on 8 vCPUs (AMD EPYC, Intel Xeon).", "HSE06 band edges of the host in our DFT code (16 atoms): 20 s on 16 vCPUs (AMD EPYC).", "HSE06 relaxation of the host's own cell in our DFT code (16 atoms): 82 s on 8 vCPUs (Intel Xeon).", "HSE06 band edges of the host in our DFT code (16 atoms): 69 s on 8 vCPUs (Intel Xeon).", "DD-RSH-CAM single point, with a search for lower states, in our DFT code, 2 runs (64 to 65 atoms): 201 to 354 s each on 8 vCPUs (AMD EPYC).", "DD-RSH-CAM relaxation, with a search for lower states, in our DFT code, 10 runs (64 to 65 atoms): 85 to 1,319 s each on 8 vCPUs (AMD EPYC, Intel Xeon).", "DD-RSH-CAM band edges of the host in our DFT code (16 atoms): 29 s on 16 vCPUs (AMD EPYC).", "DD-RSH-CAM relaxation of the host's own cell in our DFT code (16 atoms): 123 s on 8 vCPUs (Intel Xeon).", "DD-RSH-CAM band edges of the host in our DFT code (16 atoms): 55 s on 8 vCPUs (Intel Xeon).", "HSE06 relaxation, with a search for lower states, in our DFT code, 2 runs (65 atoms): 16 to 25 s each on one H100.", "DD-RSH-CAM relaxation, with a search for lower states, in our DFT code, 2 runs (65 atoms): 24 to 38 s each on one H100.", "HSE06 single point of a reference in our DFT code (1 atoms): 58 s on 8 vCPUs (Intel Xeon).", "r²SCAN single point, with a search for lower states, in our DFT code, 7 runs (64 to 65 atoms): 17 to 136 s each on 8 vCPUs (AMD EPYC, AMD EPYC 9755, Intel Xeon).", "r²SCAN single point of a reference in our DFT code (1 atoms): 13 s on 8 vCPUs (Intel Xeon).", "G₀W₀ of the host in our DFT code (16 atoms): 14 s on 16 vCPUs (AMD EPYC).", "G₀W₀ of a doped supercell in our DFT code, 2 runs (65 atoms): 25 to 44 s each on 16 vCPUs (AMD EPYC, AMD EPYC 9755)."]}